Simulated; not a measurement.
{"formula": "CaMnCoGe2", "space_group": "I-4m2", "property": "magnetic moments under pressure", "method": {"name": "r²SCAN, from cells of slightly less and more volume with the shape and atoms relaxed, at 0 K", "program": "dft", "known_error": "In our tests of r²SCAN on three strongly magnetic metals, the net moment's fall with pressure was within 12% of the measured one in two of them, but three times too small in YFe₂, and in 29 crystals whose d ln m/d ln V was 1 or more, another meta-GGA found no magnetic order in half, and typically differed by a factor of two in the rest."}, "notes": ["The remaining notes are on the crystal's structure and ground state.", "r²SCAN puts the magnetic metals Cr, Fe and Co too low in energy beside many of their compounds, so one that has been made can seem unstable, most of all where that element is among its competing phases.", "r²SCAN can give a metal moments that are too large, or that the real one lacks, and can choose the wrong order."], "values": {"log_moment_slope_with_log_volume": 1.47, "hydrostatic_bulk_modulus_GPa": 74.2}, "structure": {"cell": {"a": 4.064, "c": 10.492}, "sites": [["Ca", "2a", 0, 0, 0], ["Mn", "2c", 0, 0.5, 0.25], ["Co", "2d", 0, 0.5, 0.75], ["Ge", "4e", 0, 0, 0.376]], "relaxed_in": "r²SCAN", "starting_structure": "a calculated one from the Alexandria database"}, "ground_state": {"method": "r²SCAN", "program": "dft", "energy_above_hull_meV_per_atom": 48, "magnetic_order": "ferrimagnetic"}, "notes_on_the_results": {"notes": ["With 2% less and more volume (steps of 0.02 in ln V), and the shape and atoms relaxed, in the same magnetic order, the pressure changes by +1.54 and −1.42 GPa, which is a bulk modulus of 74.2 GPa. Each 1% of volume changes a by 0.38% and c by 0.23%.", "The integral of the spin density's size, which is 1.06 μB per atom, changes by −3.06% when squeezed and by +2.81% when stretched, so d ln m/d ln V is 1.47. The net moment changes by +0.027 and −0.023 μB per formula unit."]}, "run_times": {"this_property": ["r²SCAN relaxation in a fixed cell, 5 runs (5 atoms, 972 k-points, spin-polarised): from 15 s (2 steps) to 19 s (1 step) on 16 vCPUs (AMD EPYC), summing to 86 s."]}}